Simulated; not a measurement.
{"formula": "EuSnP", "space_group": "P4/nmm", "property": "pair of antisites", "of": {"defect": "Eu and Sn on each other's sites", "charge": 0}, "method": {"name": "r²SCAN+rVV10 supercell, relaxed in a fixed cell", "program": "our DFT code", "known_error": "It wasn't checked against measurement; in our tests larger cells changed it by up to 0.52 eV, and may change it by more where the two atoms aren't neighbours or leave their sites."}, "notes": ["Two nearby atoms of unlike elements, from among Eu and Sn, were exchanged in a ferromagnetic supercell of 48 atoms that repeats every 12.0 Å, and all atoms were relaxed in the fixed cell.", "The values leave out spin–orbit coupling.", "The remaining notes are on the crystal's structure and ground state.", "r²SCAN puts Eu's filled 4f levels too high, which narrows the gap of a compound of divalent Eu or closes it, and its volume can be 5% too small. It also binds trivalent Eu too weakly, by about 0.6 eV for each Eu atom beyond its usual error, in our test against measurement."], "caution": "The crystal's structure or ground state is in some doubt; see the notes after the results.", "values": {"energy_to_exchange_two_nearby_atoms_eV": 2.63}, "structure": {"origin_choice": 2, "cell": {"a": 4.246, "c": 8.662}, "sites": [["Eu", "2c", 0.25, 0.25, 0.1695], ["Sn", "2c", 0.25, 0.25, 0.5481], ["P", "2c", 0.25, 0.25, 0.8352]], "relaxed_in": "r²SCAN+rVV10", "starting_structure": "a measured one from the Crystallography Open Database"}, "ground_state": {"method": "r²SCAN+rVV10", "program": "our DFT code", "energy_above_hull_meV_per_atom": 0, "magnetic_order": "ferromagnetic"}, "repeats": [{"of": "a swap", "report": ["Swap, by VASP in r²SCAN+rVV10, with the atoms where our DFT code left them: 2.62 eV.", "It ran on the relaxation's k-points, where it gave 2.56 eV, and takes the first calculation's correction for finer ones. Its own bands weren't checked for crowding by electrons or holes.", "The repeat keeps the first calculation's atoms and supercell, so it doesn't show whether a lower form was missed, or test the supercell's size."]}], "notes_on_the_results": {"notes": ["The pair is Eu–Sn (3.28 Å), whose exchange takes 2.63 eV.", "The mean distance to the atoms that were nearest to each site goes from 2.98 to 2.98 Å with Sn on Eu's site (5 P, which end at 2.66 to 3.39 Å) and from 2.49 to 2.91 Å with Eu on Sn's site (1 P). Those atoms are each site's nearest before the swap, and needn't be so afterwards. The only distance that shortens by 0.4 Å or more, to under 3.6 Å, is Eu–Sn, from 4.25 to 3.56 Å. In all, 1 Sn and 1 Eu move by 0.6 to 0.8 Å.", "The exchanged atoms' moments: Eu +6.8 μB, against +6.7 on its own site. Each is counted in a sphere whose size follows the atom's shortest bond, so part of a change can come from that. It changes the crystal's net moment by +0.25 μB.", "A learned potential (PET-OMat) gave DFT its first guess. It also pushed the atoms around this pair to look for other minima, and the lowest that it reached in that way led DFT to the form that counts. Also relaxed: the same pair from its first guess, 0.13 eV higher.", "The remaining notes are on the crystal's structure and ground state.", "Spin–orbit coupling takes the ground state's density of states at the Fermi level from 0.58 to 0.77 per eV per atom. So large a change may come from a sharp peak, and is then unreliable.", "r²SCAN+rVV10 can choose the wrong magnetic order in a metal."]}, "run_times": {"this_property": ["The learned potential PET-OMat, relaxations of a supercell with an antisite pair (48 atoms, 1 defect position): 56 s on 16 vCPUs (AMD EPYC).", "Our DFT code, r²SCAN+rVV10 relaxation in a fixed cell, 4 runs (48 atoms, 16 k-points, spin-polarised): from 54 s (4 steps) to 3.2 min (8 steps) on 16 vCPUs (AMD EPYC), summing to 6.8 min.", "Our DFT code, r²SCAN+rVV10 single point, 5 runs (spin-polarised): from 13 s (6 atoms, 1,000 k-points) to 7.1 min (48 atoms, 5×5×5 k-mesh) on 16 vCPUs (AMD EPYC), summing to 12 min.", "Our DFT code, r²SCAN+rVV10 single point (6 atoms, 128 k-points, spin-polarised): 10 s on 4 vCPUs (AMD EPYC).", "Together these used 5.4 vCPU-hours.", "Its runs, timed or not, include those on the perfect crystal."]}}